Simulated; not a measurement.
{"material": "amorphous SiO₂/largely crystalline HfO₂ with an oxide layer of 75% In and 25% Sr", "family": "dipole layers between amorphous silica and largely crystalline hafnia", "design": {"dopant": "In", "codopant": "Sr", "share": 25}, "added_cations_1e14_per_cm2": {"In": 5.44, "Sr": 1.81}, "method": "Learned potentials made this structure. NEP89 quenched the two films, and PET-MAD relaxed them, and then, with every mass set to 25 u, melted the middle of the stack at 5000 K, held it at 3200 K for 4.5 ps, cooled it to 1400 K in 9 ps and then to 100 K, and relaxed it. r²SCAN at 500 eV (PAW, Γ point, dipole correction) then relaxed it for up to 12 steps, towards 0.12 eV/Å. Atoms tagged 0 stayed where the potentials put them, and those tagged 2 moved as one body. The undoped stacks' and crystalline oxides' values were calculated beforehand in the DFT code, with the same PAW files. A threshold shift is the vacuum step of a blank, which is the same stack with a layer of HfO₂, less this stack's.", "check_against_measurements": "This method missed its check: for six elements, differences between mean shifts were 0.32 V off, where 0.25 was allowed and predicting no change gives 0.44. That supports a large change's direction, and not its size. The other quantities are unchecked. No measured shift was compared for In. Measured with Sr alone, in other stacks: the most negative of five caps of unknown dose (Kirsch et al., Applied Physics Letters, 2008), whose shifts were 0.25 to 0.6 V in size (Sivasubramani et al., VLSI Symposium 2007).", "limits": "There is no silicon channel, gate metal or fixed charge, and the layer was put at the interface by hand. The potentials have no explicit long-range electrostatics. PET-MAD's energies favour large dipoles more than r²SCAN's do, so it probably exaggerates differences between layers. The slab's free faces can set its gap. The melt's height is fixed by an assumed volume for each oxide, which the added thickness mostly repeats.", "note": "This is one small glass. Its step scatters from glass to glass by 0.6 to 1.2 V, depending on the layer, so only the mean of many is a prediction. A state's shares are as the DFT code divides it among the atoms, and another division would give other shares.", "zero_of_the_shifts": "The blank only adds HfO₂ to HfO₂, which should shift nothing, yet its vacuum step lies 0.26 ± 0.05 V from that of the stack with no layer, for an unknown cause. So the zero of these shifts is unsure by about that much, and those from the blank were mostly more negative than the measured ones.", "threshold_shift_of_all_cells_V": {"mean": -0.549, "standard_error": 0.076, "cells": 127, "mean_from_the_stack_with_no_layer": -0.278}, "r2SCAN": {"vacuum_step_hafnia_less_silica_eV": -1.411, "slab_gap_eV": 3.0, "highest_filled_state_shares": {"Si": 0.0, "O": 0.95, "Hf": 0.04, "In": 0.0, "Sr": 0.0}, "lowest_empty_state_shares": {"Si": 0.02, "O": 0.56, "Hf": 0.06, "In": 0.35, "Sr": 0.02}, "threshold_shift_V": -0.367, "largest_force_left_eV_per_angstrom": 0.1, "dopants": {"In": {"effective_coordination_number": 4.92, "oxygen_bond_angstrom": 2.133, "share_of_its_oxygens_on_Si": 0.32, "share_of_its_oxygens_on_Hf": 0.68}, "Sr": {"effective_coordination_number": 5.38, "oxygen_bond_angstrom": 2.58, "share_of_its_oxygens_on_Si": 0.58, "share_of_its_oxygens_on_Hf": 0.42}}, "Si_O_Si_bridges": 43, "oxygens_on_one_Si": 10, "O_O_bonds": 0}, "structure_from_the_learned_potentials": {"cell_angstrom": [10.5, 10.5, 29.0], "elements": "Si O O Si O O O O O O O O O O Si O O O O Si O Si O Si O O O Si O O Si O Si Si O O O O O Si O O Si Si Si Si Si O O O O O O Si Si O O O Si Si Si Si O O O O O O Si Si O O O O O Hf O O Hf Hf O O O Hf Hf O Hf O Hf O O Hf O O O O O O O O O O Hf Hf O Hf O Hf Hf Hf O O Hf O O O O O O O O Hf O O O O O O Hf O O Hf O Hf Hf O Hf O Hf Hf Hf O O O O O O O O In O O In In In O O O Sr In O In Sr", "tags": "0110000011001011011111110101001001100110111010111110011011000011000001101222211212122212221112222212212111211111211122111211212112221111222121221111111111111111111", "positions_angstrom": [[5.218, 5.362, 7.98], [1.603, 6.07, 11.244], [8.206, 3.784, 9.345], [4.324, 3.213, 6.091], [1.137, 1.319, 5.907], [6.629, 0.207, 6.109], [0.399, 10.289, 8.061], [4.559, 6.758, 7.421], [2.668, 3.29, 10.384], [0.827, 4.61, 15.027], [2.836, 3.386, 5.449], [2.194, 7.564, 6.637], [0.938, 8.12, 9.8], [7.838, 1.337, 8.227], [1.466, 2.886, 9.377], [9.644, 6.084, 10.03], [4.456, 1.588, 6.22], [9.149, 9.219, 9.928], [6.569, 6.704, 11.662], [10.369, 1.393, 11.296], [5.399, 5.698, 9.548], [4.671, 9.582, 9.355], [4.499, 0.039, 10.687], [3.298, 3.475, 11.873], [0.028, 6.51, 5.488], [8.87, 1.62, 10.697], [10.154, 7.907, 7.642], [0.335, 6.928, 10.753], [5.563, 3.87, 5.215], [4.366, 4.037, 7.514], [3.369, 1.494, 15.404], [4.326, 9.26, 6.268], [7.028, 4.199, 5.917], [9.484, 4.772, 9.082], [3.147, 2.937, 16.104], [3.38, 8.829, 8.633], [7.637, 2.713, 6.125], [5.745, 8.405, 9.707], [4.507, 2.396, 11.976], [1.472, 2.885, 6.186], [3.991, 7.392, 11.212], [10.452, 10.364, 11.872], [6.975, 9.996, 13.41], [0.607, 7.782, 6.319], [3.038, 6.326, 11.981], [0.201, 0.11, 6.44], [9.42, 9.156, 11.566], [2.474, 3.51, 13.284], [10.103, 7.735, 11.968], [3.757, 0.236, 16.389], [6.378, 0.701, 12.475], [1.792, 2.91, 7.777], [9.182, 0.542, 6.128], [5.48, 7.011, 10.553], [7.845, 2.205, 9.595], [9.522, 5.233, 7.538], [6.356, 2.041, 10.226], [0.911, 1.51, 10.044], [10.381, 8.952, 8.874], [7.81, 1.194, 6.625], [5.103, 0.162, 6.661], [3.623, 8.076, 7.208], [0.284, 3.948, 9.518], [0.166, 2.352, 12.523], [5.194, 0.178, 8.269], [0.514, 9.245, 5.604], [6.644, 5.122, 7.212], [0.252, 3.848, 5.712], [9.777, 5.136, 5.951], [5.419, 1.256, 11.285], [0.37, 2.14, 16.522], [8.309, 4.967, 5.229], [1.859, 9.819, 18.009], [5.43, 8.424, 21.96], [5.431, 5.706, 21.776], [1.933, 6.96, 23.358], [1.932, 5.706, 21.776], [5.741, 4.771, 17.995], [9.089, 5.726, 19.591], [5.428, 1.704, 23.349], [7.058, 7.608, 16.438], [3.678, 0.412, 23.714], [3.732, 10.112, 19.991], [7.179, 9.542, 22.246], [0.18, 4.297, 22.264], [1.927, 3.18, 21.967], [3.603, 8.916, 17.914], [7.176, 2.852, 23.783], [8.927, 1.705, 23.352], [8.93, 3.183, 21.971], [9.13, 2.823, 14.77], [7.047, 3.152, 18.46], [7.164, 9.729, 20.09], [7.179, 8.106, 23.78], [1.923, 0.456, 21.763], [8.934, 5.711, 21.782], [8.926, 0.458, 21.763], [1.932, 8.427, 21.96], [0.046, 6.953, 19.377], [0.177, 2.851, 23.785], [5.428, 0.454, 21.762], [3.58, 5.352, 16.756], [3.68, 4.294, 22.256], [1.74, 0.391, 19.607], [5.305, 7.556, 18.554], [5.633, 5.925, 19.665], [3.681, 8.108, 23.779], [1.771, 6.018, 19.643], [3.596, 3.732, 18.02], [0.412, 3.058, 18.392], [7.203, 4.521, 20.104], [3.797, 4.804, 19.941], [5.43, 6.958, 23.359], [9.046, 4.748, 17.758], [7.536, 7.012, 19.458], [7.201, 1.764, 19.951], [7.176, 0.41, 23.719], [3.683, 5.663, 23.731], [0.165, 1.698, 19.85], [8.516, 10.16, 17.766], [0.058, 9.779, 20.17], [3.681, 9.543, 22.242], [2.782, 6.77, 13.509], [5.669, 9.984, 17.94], [7.181, 5.663, 23.736], [3.892, 8.067, 16.163], [8.931, 8.429, 21.968], [2.852, 7.468, 19.082], [8.958, 0.576, 19.634], [5.43, 3.179, 21.964], [0.188, 5.664, 23.739], [1.926, 1.704, 23.35], [0.092, 4.398, 20.155], [5.556, 0.598, 19.697], [7.202, 8.545, 18.167], [8.002, 5.429, 14.314], [0.182, 9.545, 22.244], [0.175, 0.41, 23.719], [8.933, 6.962, 23.364], [0.75, 2.662, 14.41], [7.179, 4.297, 22.261], [4.792, 1.567, 14.582], [3.678, 2.852, 23.78], [0.185, 8.108, 23.778], [5.226, 5.484, 14.571], [5.107, 2.288, 18.624], [7.498, 0.171, 14.816], [8.915, 2.254, 18.29], [2.319, 2.217, 18.734], [8.899, 1.327, 16.309], [6.937, 2.303, 16.55], [8.14, 9.29, 12.531], [9.349, 4.835, 15.671], [5.846, 0.557, 16.13], [5.284, 6.483, 16.47], [3.93, 4.967, 11.879], [1.687, 4.643, 18.175], [2.087, 1.053, 14.507], [3.356, 9.111, 14.141], [2.965, 5.071, 14.823], [5.878, 8.851, 13.764], [6.643, 6.823, 13.694], [6.637, 3.272, 14.107]]}, "structure_after_r2SCAN": {"cell_angstrom": [10.5, 10.5, 29.0], "elements": "Si O O Si O O O O O O O O O O Si O O O O Si O Si O Si O O O Si O O Si O Si Si O O O O O Si O O Si Si Si Si Si O O O O O O Si Si O O O Si Si Si Si O O O O O O Si Si O O O O O Hf O O Hf Hf O O O Hf Hf O Hf O Hf O O Hf O O O O O O O O O O Hf Hf O Hf O Hf Hf Hf O O Hf O O O O O O O O Hf O O O O O O Hf O O Hf O Hf Hf O Hf O Hf Hf Hf O O O O O O O O In O O In In In O O O Sr In O In Sr", "tags": "0110000011001011011111110101001001100110111010111110011011000011000001101222211212122212221112222212212111211111211122111211212112221111222121221111111111111111111", "positions_angstrom": [[5.218, 5.362, 7.98], [1.554, 6.01, 11.097], [8.149, 3.801, 9.326], [4.324, 3.213, 6.091], [1.137, 1.319, 5.907], [6.629, 0.207, 6.109], [0.399, 10.289, 8.061], [4.559, 6.758, 7.421], [2.62, 3.224, 10.332], [0.703, 4.58, 14.89], [2.836, 3.386, 5.449], [2.194, 7.564, 6.637], [0.929, 8.13, 9.803], [7.838, 1.337, 8.227], [1.396, 2.851, 9.355], [9.583, 6.091, 10.008], [4.456, 1.588, 6.22], [9.126, 9.198, 9.899], [6.51, 6.725, 11.683], [10.282, 1.388, 11.252], [5.413, 5.699, 9.54], [4.667, 9.579, 9.346], [4.452, 0.047, 10.661], [3.25, 3.46, 11.802], [0.028, 6.51, 5.488], [8.777, 1.611, 10.678], [10.154, 7.907, 7.642], [0.29, 6.918, 10.714], [5.563, 3.87, 5.215], [4.366, 4.037, 7.514], [3.215, 1.386, 15.174], [4.326, 9.26, 6.268], [7.028, 4.199, 5.917], [9.44, 4.769, 9.076], [2.859, 2.775, 15.92], [3.38, 8.829, 8.633], [7.637, 2.713, 6.125], [5.746, 8.415, 9.702], [4.481, 2.414, 11.922], [1.472, 2.885, 6.186], [3.937, 7.38, 11.12], [10.35, 10.374, 11.871], [6.879, 9.975, 13.275], [0.607, 7.782, 6.319], [2.975, 6.296, 11.842], [0.201, 0.11, 6.44], [9.367, 9.135, 11.537], [2.414, 3.494, 13.193], [10.095, 7.735, 11.945], [3.601, 0.079, 16.096], [6.376, 0.733, 12.369], [1.792, 2.91, 7.777], [9.182, 0.542, 6.128], [5.462, 7.017, 10.539], [7.786, 2.226, 9.57], [9.522, 5.233, 7.538], [6.278, 2.084, 10.146], [0.822, 1.473, 9.997], [10.381, 8.952, 8.874], [7.81, 1.194, 6.625], [5.103, 0.162, 6.661], [3.623, 8.076, 7.208], [0.221, 3.919, 9.505], [0.102, 2.403, 12.416], [5.194, 0.178, 8.269], [0.514, 9.245, 5.604], [6.644, 5.122, 7.212], [0.252, 3.848, 5.712], [9.777, 5.136, 5.951], [5.374, 1.279, 11.213], [0.224, 1.97, 16.334], [8.309, 4.967, 5.229], [1.675, 9.693, 17.746], [5.239, 8.27, 21.711], [5.24, 5.552, 21.526], [1.742, 6.806, 23.108], [1.741, 5.552, 21.526], [5.586, 4.644, 17.768], [8.91, 5.595, 19.364], [5.237, 1.55, 23.1], [6.836, 7.54, 16.122], [3.487, 0.258, 23.464], [3.545, 9.96, 19.737], [6.988, 9.388, 21.996], [-0.011, 4.143, 22.014], [1.736, 3.026, 21.718], [3.408, 8.781, 17.66], [6.985, 2.698, 23.534], [8.736, 1.551, 23.102], [8.738, 3.029, 21.721], [9.028, 2.775, 14.6], [6.885, 3.018, 18.234], [6.968, 9.566, 19.832], [6.988, 7.952, 23.53], [1.732, 0.302, 21.513], [8.743, 5.557, 21.532], [8.735, 0.304, 21.513], [1.741, 8.273, 21.71], [-0.124, 6.796, 19.121], [-0.014, 2.697, 23.535], [5.237, 0.3, 21.512], [3.411, 5.189, 16.584], [3.488, 4.14, 22.006], [1.554, 0.232, 19.364], [5.132, 7.439, 18.319], [5.452, 5.789, 19.426], [3.49, 7.954, 23.529], [1.596, 5.868, 19.397], [3.401, 3.559, 17.806], [0.227, 2.909, 18.197], [7.016, 4.388, 19.875], [3.62, 4.648, 19.702], [5.239, 6.804, 23.109], [8.848, 4.584, 17.561], [7.36, 6.864, 19.148], [7.014, 1.61, 19.703], [6.985, 0.256, 23.469], [3.492, 5.509, 23.481], [-0.024, 1.54, 19.635], [8.339, 10.01, 17.529], [-0.132, 9.62, 19.914], [3.49, 9.389, 21.992], [2.623, 6.747, 13.345], [5.489, 9.857, 17.683], [6.99, 5.509, 23.486], [3.649, 7.89, 15.936], [8.74, 8.275, 21.718], [2.68, 7.311, 18.832], [8.778, 0.417, 19.392], [5.239, 3.025, 21.715], [-0.003, 5.51, 23.49], [1.735, 1.55, 23.101], [-0.1, 4.246, 19.919], [5.371, 0.447, 19.448], [7.023, 8.426, 17.897], [7.874, 5.405, 14.179], [-0.01, 9.391, 21.994], [-0.016, 0.256, 23.47], [8.742, 6.808, 23.115], [0.67, 2.619, 14.315], [6.988, 4.143, 22.012], [4.667, 1.583, 14.437], [3.486, 2.698, 23.53], [-0.006, 7.954, 23.528], [5.07, 5.466, 14.389], [4.932, 2.133, 18.359], [7.41, 0.075, 14.704], [8.742, 2.095, 18.065], [2.136, 2.068, 18.545], [8.745, 1.222, 16.063], [6.796, 2.244, 16.321], [8.05, 9.22, 12.453], [9.224, 4.766, 15.486], [5.69, 0.506, 15.925], [5.083, 6.352, 16.307], [3.873, 4.95, 11.766], [1.496, 4.487, 17.946], [1.968, 0.961, 14.228], [3.179, 9.058, 13.938], [2.798, 5.087, 14.652], [5.717, 8.901, 13.61], [6.556, 6.889, 13.726], [6.482, 3.318, 13.909]]}, "run_times": ["melt and quench of 2 cells with the learned potential PET-MAD, 64 runs (163 atoms): 2,027 to 4,912 s each on 4 vCPUs (AMD EPYC, Intel Xeon).", "r²SCAN relaxation, 127 runs (163 atoms): 136 to 1,043 s each on 16 vCPUs (AMD EPYC, Intel Xeon).", "HSE06 single point, 4 runs (163 atoms): 420 to 833 s each on 16 vCPUs (AMD EPYC, Intel Xeon)."]}